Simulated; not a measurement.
{"formula": "Rb2ReI4Br2", "space_group": "C2/m", "property": "relaxed structure and formation energy", "method": {"name": "r²SCAN+rVV10", "program": "our DFT code"}, "notes": ["The values with spin–orbit coupling rest on a further run, with no atom moved and the spins started along c. All the others leave it out. In our tests on six compounds, our DFT code and VASP differed by 0.01 eV per atom on average in the coupling's effect on the formation energy.", "The hull is built from a list of measured and predicted phases of these elements, in the same method. Most of those were relaxed by a learned potential and then loosely by DFT, which in a few left the potential's cell as it was.", "In our tests the cohesive energies of 22 transition metals missed by 0.4 eV per atom on average, and a compound carries its elements' errors in proportion.", "A label such as I1 counts that element's sites, in the structure's order.", "The formation energy is relative to bcc Rb, hcp Re, solid I₂ and solid Br₂.", "Our list of phases has no other structure of this formula, so none was compared.", "Its gap is called direct or indirect in the zone of the magnetic cell, which is twice as large as the crystal's primitive cell and folds its bands.", "Without a U, the gap in r²SCAN+rVV10 of a compound with moments on an open d shell can be several times too narrow.", "With spin–orbit coupling a gap in r²SCAN+rVV10 is usually too narrow, so it needn't be nearer the real one than the gap without.", "The magnetic orders were compared without spin–orbit coupling, which is strong on Re, and can change which is lowest.", "r²SCAN+rVV10 can choose the wrong magnetic order, or give one to a crystal that really has none."], "structure": {"cell": {"a": 11.169, "b": 11.42, "c": 7.639, "beta": 137.14}, "sites": [["Rb", "4h", 0, 0.2272, 0.5], ["Re", "2a", 0, 0, 0], ["I", "4g", 0, 0.2399, 0], ["I", "4i", 0.2809, 0, 0.0768], ["Br", "4i", 0.2076, 0, 0.4794]], "relaxed_in": "r²SCAN+rVV10", "before_relaxation": {"source": "a calculated one from the Alexandria database", "space_group": "C2/m", "cell": {"a": 13.681, "b": 8.132, "c": 8.244, "beta": 127.02}, "sites": [["Rb", "4i", 0.2485, 0, 0.7251], ["Re", "2a", 0, 0, 0], ["I", "8j", 0.0229, 0.2388, 0.7879], ["Br", "4i", 0.2301, 0, 0.2694]]}}, "values": {"formation_energy_eV_per_atom": -0.957, "energy_above_hull_meV_per_atom": 2, "cohesive_energy_eV_per_atom": 3.01, "band_gap_eV": 1.51, "gap_is_direct": false, "least_direct_gap_eV": 1.59, "density_g_per_cm3": 5.13, "volume_Å3_per_atom": 36.82, "magnetic_order": "antiferromagnetic", "kind_of_order_is_decided_in_this_method": true, "net_moment_μB_per_formula_unit": 0.0, "formation_energy_with_spin_orbit_eV_per_atom": -0.94, "band_gap_with_spin_orbit_eV": 1.3, "dimensions_of_bonding": 3, "is_polar": false, "nearest_neighbours_Å": {"Re–Br": 2.52, "Re–I": 2.74, "Rb–Br": 3.56}, "neighbours": {"Rb": "2 Br at 3.56 Å and 8 I at 3.81 to 3.97 Å", "Re": "2 Br at 2.52 Å and 4 I at 2.74 Å [ReBr₂I₄ octahedron]", "I1": "1 Re at 2.74 Å and 4 Rb (2 at 3.82 and 2 at 3.83 Å)", "I2": "1 Re at 2.74 Å and 4 Rb (2 at 3.81 and 2 at 3.97 Å)", "Br": "1 Re at 2.52 Å and 2 Rb at 3.56 Å"}, "lowest_mixture_of_other_formulas": [{"formula": "Rb2ReI6", "space_group": "Fm-3m", "share_of_atoms": 0.667, "formation_energy_eV_per_atom": -0.828, "structure_is_by_analogy": true}, {"formula": "Rb2ReBr6", "space_group": "Fm-3m", "share_of_atoms": 0.333, "formation_energy_eV_per_atom": -1.222, "structure_is_by_analogy": true}], "energy_above_that_mixture_meV_per_atom": 2}, "notes_on_the_results": {"notes": ["DFT reaches this structure both by itself and after a learned potential has taken the relaxation's first steps. No distortion of lower symmetry was looked for, except any that an order of spins or orbitals brings, so the crystal may be unstable against one."], "on_the_method": {"known_error": "On compounds with a large volume per atom in our tests, it missed measured formation enthalpies by 0.06 eV per atom and volumes by 1.7% on average. Its competing phases and elements may have used any of our builds. Put on one zero, their energies agreed within 0.13 meV per atom in nine of ten, but about one magnetic run in fifty ended in another state."}}, "run_times": {"relaxation_and_ground_state": ["The learned potential PET-MAD, first guess at the structure, which DFT may not use (9 atoms): 13 s on 4 vCPUs (AMD EPYC).", "Our DFT code, r²SCAN+rVV10 single point, 8 runs: from 8 s (9 atoms, 24 k-points, light settings) to 20 s (18 atoms, 12 k-points, spin-polarised, light settings) on 4 vCPUs (Intel Xeon), summing to 1.7 min.", "Our DFT code, r²SCAN+rVV10 single point, 4 runs (18 atoms, spin-polarised, light settings): from 7 s (15 k-points) to 14 s (16 k-points) on 16 vCPUs (Intel Xeon), summing to 36 s.", "Our DFT code, r²SCAN+rVV10 relaxation, 7 runs (spin-polarised): from 9 s (9 atoms, 16 k-points, 5 steps) to 66 s (18 atoms, 64 k-points, 7 steps) on 16 vCPUs, summing to 3.6 min.", "Our DFT code, r²SCAN+rVV10 single point with band energies, 3 runs (18 atoms, spin-polarised): from 16 s (8 k-points, bands at 10 k-points) to 60 s (64 k-points, bands at 100 k-points) on 16 vCPUs (Intel Xeon), summing to 2.1 min.", "Our DFT code, r²SCAN+rVV10+SOC single point with band energies, 2 runs (18 atoms, 8 k-points): 39 s (with a search for the band edges over many further k-points) and 53 s (bands at 10 k-points) on 16 vCPUs (Intel Xeon).", "Together these used 2.2 vCPU-hours."]}}